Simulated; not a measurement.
{"formula": "NbNi3", "space_group": "Pmmn", "property": "relaxed structure and ground state", "method": {"name": "BEEF-vdW", "program": "VASP 6.6.1", "in_general": "The crystal is relaxed with density functional theory in VASP, a plane-wave PAW code, using BEEF-vdW, a nonlocal van der Waals functional that was trained on molecules, solids and surfaces, with spin. DFT starts from a learned potential's guess (PET-MAD or PET-OMat) where that lies near the starting structure, and from the starting structure too where the guess goes far. A few collinear magnetic orders are tried wherever a moment survives, and the relaxation keeps the starting symmetry unless such an order lowers it. All this is at 0 K, for perfectly ordered crystals, without zero-point energy, spin–orbit coupling or a Hubbard U. VASP gives the energies, forces and stresses, and our own optimiser moves the atoms and the cell, with the stress corrected for the finite cutoff."}, "values": {"volume_Å3_per_atom": 12.58, "density_g_per_cm3": 8.87, "formation_energy_eV_per_atom": -0.295, "band_gap_eV": 0.0, "magnetic_order": "none"}, "structure": {"origin_choice": 2, "cell": {"a": 4.276, "b": 5.144, "c": 4.577}, "sites": [["Nb", "2a", 0.25, 0.25, 0.1509], ["Ni", "2b", 0.25, 0.75, 0.1805], ["Ni", "4e", 0.25, 0.0004, 0.6593]], "relaxed_in": "BEEF-vdW", "starting_structure": "a measured one from the Crystallography Open Database", "before_relaxation": {"space_group": "Pmmn", "origin_choice": 2, "cell": {"a": 4.25, "b": 5.11, "c": 4.54}, "sites": [["Nb", "2a", 0.25, 0.25, 0.167], ["Ni", "2b", 0.25, 0.75, 0.167], ["Ni", "4e", 0.25, 0, 0.667]]}}, "measured": ["Measured at an unlisted temperature: a = 4.250 Å, b = 5.110 Å and c = 4.540 Å (Zhurnal Neorganicheskoi Khimii 3, 1626, 1958; COD 1522733). The relaxed volume is 2.1% larger. In the measured cell, the relaxed fractional coordinates put every atom within 0.08 Å of its measured place."], "notes_on_the_results": {"notes": ["Relaxed NbNi₃: space group Pmmn, 8 atoms in the primitive cell, 12.58 Å³ per atom, 8.87 g/cm³", "Neighbours: Nb has 12 Ni at 2.58 to 2.66 Å [anticuboctahedron]. Ni1 has 8 Ni (2 at 2.54, 4 at 2.60 and 2 at 2.71 Å) and 4 Nb (2 at 2.58 and 2 at 2.62 Å) [anticuboctahedron]. Ni2 has 8 Ni at 2.54 to 2.71 Å and 4 Nb (1 at 2.59, 2 at 2.64 and 1 at 2.66 Å) [anticuboctahedron]. The shortest Nb–Nb distance is 3.62 Å.", "Formation energy: −0.295 eV per atom, from bcc Nb (space group Im-3m) and ferromagnetic fcc Ni (space group Fm-3m).", "Magnetism: no moments. No lower state came from starting with parallel spins.", "Band gap (BEEF-vdW): none, so it is a metal. The density of states at the Fermi level, averaged over about 0.1 eV, is 0.68 per eV per atom."]}, "run_times": {"this_calculation": ["VASP, BEEF-vdW single point, 4 runs (8 atoms): from 95 s (48 k-points, spin-polarised, light settings) to 4.2 min (490 k-points) on 16 vCPUs (AMD EPYC), summing to 12 min.", "The learned potential PET-OMat, finite-difference Hessian to precondition DFT's relaxation, 2 runs (8 atoms): 8 s each on 4 vCPUs (Intel Xeon).", "VASP, BEEF-vdW relaxation, 2 runs (8 atoms): 7.7 min (490 k-points, 3 steps) and 7.8 min (200 k-points, 4 steps) on 16 vCPUs (AMD EPYC).", "VASP, BEEF-vdW single point with band energies (8 atoms, 448 k-points, bands at 210 k-points): 4.8 min on 16 vCPUs (AMD EPYC).", "Together these used 8.7 vCPU-hours."]}}